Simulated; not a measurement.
{"series": "Competing phases: rutile TiO₂ with n times 2 Y for Ti and 1 Mo for Ti, in the lowest arrangement found, stress-free", "what_changes": "the share", "about": "These values are gathered from the members' own records, and the series may have further members that aren't given here. A pair of members is compared in the methods that have both. The methods disagree on it if two put it in opposite orders, each by more than any stated margin, and it's otherwise too close to tell if one is within that margin. Signs are counted likewise. A percentage is null where the mean size is within the margin. Agreement between methods doesn't show that they're right.", "quantities": [{"quantity": "the anatase phase's energy over the rutile one's, in meV per formula unit", "methods_and_checks": [{"for": ["n = 0"], "about": "DFT in VASP at 0 K, in small ordered cells, from structures that the learned potential PET-MAD proposed. Each functional has its own relaxations, but for HSE06, which is on the r²SCAN+rVV10 structures. Of the checks against measurements that bear on such cells, r²SCAN+rVV10 passed none and missed 1, as the members' records say. Every method here puts undoped anatase, brookite and α-PbO₂-type TiO₂ below rutile, though all three are measured to lie above it."}, {"for": ["n = 1 in 16 formula units, Ti₁₃Y₂MoO₃₂", "n = 1 in 8 formula units, Ti₅Y₂MoO₁₆"], "about": "DFT in VASP at 0 K, in small ordered cells, from structures that the learned potential PET-MAD proposed. Each functional has its own relaxations, but for HSE06, which is on the r²SCAN+rVV10 structures. Of the checks against measurements that bear on such cells, r²SCAN+rVV10 passed none and missed 1, as the members' records say. A doped cell is one arrangement in one shape of cell, either of which can decide the sign of a change. Every method here puts undoped anatase, brookite and α-PbO₂-type TiO₂ below rutile, though all three are measured to lie above it."}], "members": [{"member": "n = 0", "r²SCAN+rVV10": -4.3, "PBEsol": -62.8, "LDA": -34.6, "HSE06": -91.3}, {"member": "n = 1 in 16 formula units, Ti₁₃Y₂MoO₃₂", "note": "As the cell repeats, its added Y and Mo atoms form endless rows of sites under 4.7 Å apart. The rutile cell is partly rebuilt, since its framework has 1 bond that the ideal phase lacks. The anatase cell ends in another form in the LDA than in r²SCAN+rVV10 and PBEsol, so their values are for different structures, in which some distances differ by about 0.6 Å or more, even at one volume.", "r²SCAN+rVV10": 11.8, "PBEsol": -48.4, "LDA": -13.6, "HSE06": -89.3}, {"member": "n = 1 in 8 formula units, Ti₅Y₂MoO₁₆", "note": "As the cell repeats, its added Mo and Y atoms form endless rows of sites under 4.7 Å apart. The anatase cell is partly rebuilt, since its framework has 2 bonds that the ideal phase lacks.", "r²SCAN+rVV10": -67.2, "PBEsol": -91.7, "LDA": -95.3, "HSE06": -104.1}], "agreement": {"margin": 1.5, "all methods": {"on_each_member's_sign": {"agree": 2, "disagree": 1}, "on_each_pair's_order": {"agree": 3, "disagree": 0}}, "PBEsol against r²SCAN+rVV10": {"on_each_member's_sign": {"agree": 2, "disagree": 1}, "on_each_pair's_order": {"agree": 3, "disagree": 0}, "mean_difference": -47.7, "mean_absolute_difference_as_percent_of_the_mean_size": 171.9, "mean_absolute_difference_in_changes_between_members_as_percent_of_their_mean_size": 45.2}, "LDA against r²SCAN+rVV10": {"on_each_member's_sign": {"agree": 2, "disagree": 1}, "on_each_pair's_order": {"agree": 3, "disagree": 0}, "mean_difference": -27.9, "mean_absolute_difference_as_percent_of_the_mean_size": 100.6, "mean_absolute_difference_in_changes_between_members_as_percent_of_their_mean_size": 6.2}, "HSE06 against r²SCAN+rVV10": {"on_each_member's_sign": {"agree": 2, "disagree": 1}, "on_each_pair's_order": {"agree": 3, "disagree": 0}, "mean_difference": -75.0, "mean_absolute_difference_as_percent_of_the_mean_size": 270.1, "mean_absolute_difference_in_changes_between_members_as_percent_of_their_mean_size": 81.3}}}, {"quantity": "the α-PbO₂-type phase's energy over the rutile one's, in meV per formula unit", "methods_and_checks": [{"for": ["n = 0"], "about": "DFT in VASP at 0 K, in small ordered cells, from structures that the learned potential PET-MAD proposed. Each functional has its own relaxations, but for HSE06, which is on the r²SCAN+rVV10 structures. Of the checks against measurements that bear on such cells, r²SCAN+rVV10 passed none and missed 1, as the members' records say. Every method here puts undoped anatase, brookite and α-PbO₂-type TiO₂ below rutile, though all three are measured to lie above it."}, {"for": ["n = 1 in 16 formula units, Ti₁₃Y₂MoO₃₂", "n = 1 in 8 formula units, Ti₅Y₂MoO₁₆"], "about": "DFT in VASP at 0 K, in small ordered cells, from structures that the learned potential PET-MAD proposed. Each functional has its own relaxations, but for HSE06, which is on the r²SCAN+rVV10 structures. Of the checks against measurements that bear on such cells, r²SCAN+rVV10 passed none and missed 1, as the members' records say. A doped cell is one arrangement in one shape of cell, either of which can decide the sign of a change. Every method here puts undoped anatase, brookite and α-PbO₂-type TiO₂ below rutile, though all three are measured to lie above it."}], "members": [{"member": "n = 0", "r²SCAN+rVV10": -26.6, "PBEsol": -22.4, "LDA": -28.5, "HSE06": -6.2}, {"member": "n = 1 in 16 formula units, Ti₁₃Y₂MoO₃₂", "note": "As the cell repeats, its added Y and Mo atoms form endless rows of sites under 4.7 Å apart. The rutile cell is partly rebuilt, since its framework has 1 bond that the ideal phase lacks. The α-PbO₂-type cell is partly rebuilt, since its framework has 4 bonds that the ideal phase lacks.", "r²SCAN+rVV10": -89.5, "PBEsol": -74.2, "LDA": -84.8, "HSE06": -70.1}, {"member": "n = 1 in 8 formula units, Ti₅Y₂MoO₁₆", "note": "As the cell repeats, its added Mo and Y atoms form endless rows of sites under 4.7 Å apart. The α-PbO₂-type cell is partly rebuilt, since its framework has 4 bonds that the ideal phase lacks.", "r²SCAN+rVV10": -203.0, "PBEsol": -175.8, "LDA": -229.8, "HSE06": -136.0}], "agreement": {"margin": 1.5, "all methods": {"on_each_member's_sign": {"agree": 3, "disagree": 0}, "on_each_pair's_order": {"agree": 3, "disagree": 0}}, "PBEsol against r²SCAN+rVV10": {"on_each_member's_sign": {"agree": 3, "disagree": 0}, "on_each_pair's_order": {"agree": 3, "disagree": 0}, "mean_difference": 15.6, "mean_absolute_difference_as_percent_of_the_mean_size": 14.6, "mean_absolute_difference_in_changes_between_members_as_percent_of_their_mean_size": 13.0}, "LDA against r²SCAN+rVV10": {"on_each_member's_sign": {"agree": 3, "disagree": 0}, "on_each_pair's_order": {"agree": 3, "disagree": 0}, "mean_difference": -8.0, "mean_absolute_difference_as_percent_of_the_mean_size": 10.5, "mean_absolute_difference_in_changes_between_members_as_percent_of_their_mean_size": 17.9}, "HSE06 against r²SCAN+rVV10": {"on_each_member's_sign": {"agree": 3, "disagree": 0}, "on_each_pair's_order": {"agree": 3, "disagree": 0}, "mean_difference": 35.6, "mean_absolute_difference_as_percent_of_the_mean_size": 33.5, "mean_absolute_difference_in_changes_between_members_as_percent_of_their_mean_size": 27.0}}}]}